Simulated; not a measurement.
{"formula": "Nb2WO6", "space_group": "P4_2/mnm", "property": "band gap", "method": {"name": "HSE06, without phonons or spin–orbit coupling", "program": "dft", "known_error": "In our one test on a magnet of a 4d or 5d metal HSE06's gap was about 2 eV wider than the measured one, and in 44 magnetic insulators of 3d metals it missed by 0.7 eV on average."}, "notes": ["HSE06's band edges were sought on its k-mesh, at points where the ground state's bands lie at or near their edges, and where its own levels pointed to a narrower gap. So a place that symmetry doesn't fix is usually taken from those bands, and is only rough.", "Spin–orbit coupling, which is left out, may change this gap.", "An atomic sphere holds only a third to three quarters of a 4d or 5d ion's spin.", "Coordinates of k are in the reciprocal axes of the conventional cell.", "The remaining notes are on the crystal's structure and ground state.", "The gap in r²SCAN+U may be too narrow, but a U on Mo or W can also open a gap in a crystal that is really a metal.", "The magnetic orders were compared without spin–orbit coupling, which is strong on W, and can change which is lowest.", "r²SCAN+U can choose the wrong magnetic order, or give one to a crystal that really has none."], "caution": "Some of these results are doubtful; see the notes after them.", "values": {"band_gap_eV": 0.44, "gap_type": "indirect", "valence_top_at": "M", "conduction_bottom_at": "Z", "least_direct_gap_eV": 0.61, "least_direct_gap_at": "near k = (0.37, 0.37, 0.5)", "band_gap_with_spin_orbit_eV": null, "sizes_of_the_largest_moments_within_atomic_spheres_μB": {"W": 1.19, "Nb": 0.27}}, "structure": {"cell": {"a": 4.844, "c": 9.114}, "sites": [["Nb", "4e", 0, 0, 0.3378], ["W", "2a", 0, 0, 0], ["O", "4f", 0.2995, 0.2995, 0], ["O", "8j", 0.2928, 0.2928, 0.328]], "relaxed_in": "r²SCAN+U (U = 3 eV on W)", "starting_structure": "a guess, made by putting other elements into another crystal's structure, and relaxing or resizing it with learned potentials"}, "ground_state": {"method": "r²SCAN+U", "program": "dft", "energy_above_hull_meV_per_atom": 82, "band_gap_eV": 0.28, "band_gap_with_spin_orbit_eV": 0.28, "magnetic_order": "antiferromagnetic", "kind_of_order_is_decided_in_this_method": false}, "notes_on_the_results": {"notes": ["HSE06 can hold up moments and open a false gap in a compound of a 4d or 5d metal that is really a metal, as many ruthenates and molybdates are.", "HSE06 with spin–orbit coupling isn't set up here for magnets. The change that the coupling makes in r²SCAN+U would leave a gap of 0.44 eV, but what it does to this partly filled shell there needn't hold in HSE06.", "The remaining notes are on the crystal's structure and ground state.", "The lowest calculated mixture of competing phases rests on the fitted energy of W, with which that metal's compounds are usually off by 0.1 eV for each of its atoms, and seldom by over 0.3. Alloys and other metal-rich compounds of W are left out in r²SCAN+U, and one of them might lower the mixture.", "Against the structure on which the magnetic orders were first compared, the lowest one's relaxation strains the crystal by up to 3.7% and shifts atoms by up to 0.12 Å."]}, "run_times": {"this_property": ["HSE06 single point with band energies, 7 runs (18 atoms, 75 k-points, spin-polarised): from 76 s (bands at 1 k-point) to 2.6 min (bands at 18 k-points) on 16 vCPUs (Intel Xeon), summing to 14 min.", "PBEsol+U single point, 2 runs (18 atoms, 18 k-points, spin-polarised): 12 to 20 s each on 4 vCPUs (Intel Xeon).", "PBEsol+U search for the lowest filling of the orbitals (18 atoms, 18 k-points, spin-polarised, light settings): 3.3 min on 4 vCPUs (Intel Xeon).", "Together these used 3.9 vCPU-hours."]}}